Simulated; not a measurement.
{"formula": "Na2MnSe3", "space_group": "C2/m", "property": "effective masses", "method": {"name": "r²SCAN without spin–orbit coupling or phonons, as the bare bands' conductivity masses, averaged over each edge's carriers at 300 K", "program": "The DFT code and BoltzTraP2 26.3.1", "known_error": "We have no test on magnets, whose masses depend strongly on the functional."}, "notes": ["A carrier's mass is the harmonic mean over directions.", "The distance to the next band is the least at one k-point, among the states within 0.1 eV of the edge.", "The moments are held in their order, which a real crystal may have lost at 300 K. Another order, even of nearly the same energy, can halve or double a heavy mass.", "Coordinates of k are in the reciprocal axes of the conventional cell.", "The remaining notes are on the crystal's structure and ground state.", "r²SCAN can choose the wrong magnetic order, or give one to a crystal that really has none."], "caution": "The crystal's structure or ground state is in some doubt; see the notes after the results.", "values": {"electron_mass_mₑ": 1.9, "electron_masses_by_direction_mₑ": {"at 2° from [101]": 1.2, "along b": 1.8, "at 6° from [10−1]": 5.5}, "electron_density_of_states_mass_mₑ": 3.4, "effective_density_of_conduction_states_at_300_K_per_cm3": 1.6e+20, "conduction_bottom_at": "zone-boundary point k = (0, 1, 0.5)", "distance_to_the_next_conduction_band_of_its_spin_eV": 0.19, "hole_mass_mₑ": 1.0, "hole_masses_by_direction_mₑ": {"along a": 0.72, "along b": 0.74, "normal to the ab plane": 6.1}, "hole_density_of_states_mass_mₑ": 1.9, "effective_density_of_valence_states_at_300_K_per_cm3": 6.4e+19, "valence_top_at": "Γ", "distance_to_the_next_valence_band_of_its_spin_eV": 0.0}, "structure": {"cell": {"a": 6.692, "b": 11.614, "c": 7.17, "beta": 108.77}, "sites": [["Na", "2a", 0, 0, 0], ["Na", "2d", 0, 0.5, 0.5], ["Na", "4g", 0, 0.3466, 0], ["Mn", "4h", 0, 0.1677, 0.5], ["Se", "4i", 0.1944, 0, 0.7067], ["Se", "8j", 0.24, 0.1896, 0.2938]], "relaxed_in": "r²SCAN", "starting_structure": "a calculated one from the Alexandria database"}, "ground_state": {"method": "r²SCAN", "program": "dft", "energy_above_hull_meV_per_atom": 13, "magnetic_order": "antiferromagnetic"}, "notes_on_the_results": {"notes": ["The remaining notes are on the crystal's structure and ground state.", "Without a U, the gap in r²SCAN of a compound with moments on an open d shell can be several times too narrow."]}, "run_times": {"this_property": ["r²SCAN single point with band energies, 6 runs (12 atoms, 160 k-points, spin-polarised): from 38 s (bands at 78 k-points) to 2.7 min (bands at 295 k-points) on 16 vCPUs (Intel Xeon), summing to 11 min.", "BoltzTraP2, band interpolation and Boltzmann transport (12 atoms, 10 bands, 659 irreducible k-points): 41 s on 4 vCPUs (AMD EPYC).", "Together these used 2.9 vCPU-hours."]}}